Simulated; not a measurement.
{"formula": "Bi3O2(AsO4)2", "space_group": "P-1", "property": "effective masses", "method": {"name": "r²SCAN without spin–orbit coupling or phonons, as the bare bands' conductivity masses, averaged over each edge's carriers at 300 K", "program": "The DFT code and BoltzTraP2 26.3.1"}, "notes": ["A carrier's mass is the harmonic mean over directions.", "The distance to the next band is the least at one k-point, among the states within 0.1 eV of the edge.", "Spin–orbit coupling on its heavy atoms can change the masses markedly.", "The moments are held in their order, which a real crystal may have lost at 300 K. Another order, even of nearly the same energy, can halve or double a heavy mass.", "Values are capped at 50 mₑ. A heavier mass is only rough, and the interpolation's noise can make it far too light.", "The remaining notes are on the crystal's structure and ground state.", "Where the moments lie on non-metals, the gap in r²SCAN can be far narrower than a hybrid functional's.", "r²SCAN can choose the wrong magnetic order, or give one to a crystal that really has none."], "caution": "Some of these results are doubtful; see the notes after them.", "values": {"electron_mass_mₑ": 25, "electron_masses_by_direction_mₑ": {"along [011]": 9.3, "at 19° from [01−1]": "over 50", "at 12° from the normal to the bc plane": "over 50"}, "electron_density_of_states_mass_mₑ": 11, "effective_density_of_conduction_states_at_300_K_per_cm3": 9.8e+20, "distance_to_the_next_conduction_band_of_its_spin_eV": 0.06, "hole_mass_mₑ": 3.1, "hole_masses_by_direction_mₑ": {"at 6° from [111]": 1.6, "at 20° from a": 3.6, "at 18° from [01−1]": 14}, "hole_density_of_states_mass_mₑ": 3.0, "effective_density_of_valence_states_at_300_K_per_cm3": 1.3e+20, "distance_to_the_next_valence_band_of_its_spin_eV": 0.1}, "structure": {"cell": {"a": 7.031, "b": 7.247, "c": 9.486, "alpha": 110.26, "beta": 107.13, "gamma": 91.92}, "sites": [["Bi", "2i", 0.1989, 0.3307, 0.4255], ["Bi", "2i", 0.2225, 0.0848, 0.9689], ["Bi", "2i", 0.2725, 0.7496, 0.2], ["As", "2i", 0.2297, 0.4823, 0.8057], ["As", "2i", 0.3089, 0.8718, 0.5924], ["O", "2i", 0.0494, 0.4729, 0.6356], ["O", "2i", 0.1018, 0.9761, 0.1313], ["O", "2i", 0.1167, 0.8788, 0.6648], ["O", "2i", 0.1282, 0.3491, 0.8888], ["O", "2i", 0.1804, 0.3166, 0.1785], ["O", "2i", 0.2697, 0.9652, 0.4473], ["O", "2i", 0.3135, 0.7128, 0.9479], ["O", "2i", 0.3787, 0.6462, 0.5186], ["O", "2i", 0.4093, 0.3821, 0.7344], ["O", "2i", 0.5034, 0.0059, 0.7593]], "relaxed_in": "r²SCAN", "starting_structure": "a calculated one from the Materials Project"}, "ground_state": {"method": "r²SCAN", "program": "dft", "energy_above_hull_meV_per_atom": 61, "magnetic_order": "antiferromagnetic"}, "notes_on_the_results": {"notes": ["Electrons: 9.28 mₑ along [011], 93 at 19° from [01−1] and 260 at 12° from the normal to the bc plane, with a harmonic mean of 24.5. Their density-of-states mass, with all bands and valleys, is 11.5 mₑ. At the edge's own wavevector, the next band of its spin lies 0.18 eV higher. Among the states within 0.1 eV of the edge, that vertical distance falls to about 0.06 eV.", "The gap of these bands, 1.07 eV, is well under HSE06's, 2.20, so their edges may be other states than the real ones, or have other shapes.", "The magnetic cell is twice as large as the crystal's primitive cell. That folds the bands, so the next band can be the same one, brought from another wavevector."], "on_the_method": {"known_error": "We have no test on magnets or on bands as narrow as its electrons' and holes', whose masses depend strongly on the functional, and whose real carriers often hop as small polarons."}}, "run_times": {"this_property": ["r²SCAN single point with band energies, 9 runs (60 atoms, 56 k-points, spin-polarised): from 61 s (bands at 1 k-point) to 6.0 min (bands at 160 k-points) on 16 vCPUs (AMD EPYC), summing to 34 min.", "BoltzTraP2, band interpolation and Boltzmann transport (60 atoms, 18 bands, 369 irreducible k-points): 7 s on 4 vCPUs (AMD EPYC).", "Together these used 9.1 vCPU-hours."]}}